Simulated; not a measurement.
{"material": "amorphous Mo₄₉W₂₀Hf₁₈Al₁₃", "family": "amorphous metals", "design": {"base": "Mo", "second": "Hf", "second_percent": 18, "third": "Al", "third_percent": 13, "fourth": "W", "fourth_percent": 20}, "nominal_atomic_percent": {"Al": 13.0, "Hf": 18.0, "Mo": 49.0, "W": 20.0}, "method": "One cell of this glass, which learned potentials quenched from the melt and DFT then relaxed. One cell's values scatter about the glass's. So fast a quench leaves more disorder than a real glass has, and the composition may really crystallise or unmix. VASP then calculated the cells in r²SCAN at one k-point, without spin. A cell counts as relaxed if no force is over 0.15 eV/Å. For the moduli, our DFT code relaxed the atoms of this cell further, to a tolerance of 0.01 eV/Å, in r²SCAN at one k-point, at VASP's volume and with spin treated as in VASP. No atom moved by more than 0.05 Å. Our DFT code then relaxed the atoms again under each of six strains, at ±1%. A cell gives no moduli if an atom then moves by over 0.15 Å. One k-point is coarse for a metal, so a finer mesh could move the moduli either way. The moduli are Voigt's averages, an upper bound. Neighbours are counted within the mean of their solid-angle shells, and their means are over the atoms. The mean bond length averages each kind of bond's median. The formation energy is from the elements' crystals and molecules, whose runs had their own cutoff and k-meshes, with no correction.", "check_against_measurements": {"summary": "Against measurements on amorphous metals, this method's mean error, and its root-mean-square error in a change, were: density 3% high and 9% (31 cases); Young's modulus 9% low and 17% (58 cases, and 2 with no value). Over amorphous materials of all sorts, they were 1% high and 2% for 50 bond lengths, and 1% high and 13% for 53 coordination numbers. No formation energy or thermal conductivity was compared. Magnetisations were compared almost only for alloys rich in Fe, Co and Ni. The spins start parallel, so a dilute alloy can keep a moment here and really be no ferromagnet, as Co₄₅Y₅₅ did, with 0.12 T. Moduli for which DFT relaxed the atoms under strain, as here, weren't compared with measurements. In those that were, a learned potential proposed how the atoms shift, which relaxes them less fully, and so gives stiffer values. So this record's method is probably further below measured moduli, on average, than that comparison shows.", "properties": {"density": {"bar": "missed, with an error in a change of 9%, against a bar of 5.5% and 80% for predicting no change", "least_change_taken_as_resolved": "10%"}, "Young's modulus": {"bar": "unchecked", "least_change_taken_as_resolved": "22%"}}}, "atoms_in_the_cell": {"Al": 12, "Hf": 18, "Mo": 48, "W": 20}, "density_g_per_cm3": 11.736, "youngs_modulus_gpa": 125.414, "mean_coordination": 12.735, "mean_bond_length_angstrom": 2.917, "formation_energy_ev_per_atom": 0.134, "bulk_modulus_gpa": 193.868, "shear_modulus_gpa": 45.042, "failures": [], "structure_from_the_learned_potential": {"cubic_cell_side_angstrom": 11.873, "positions_angstrom": {"Al": [[5.006, 11.612, 5.767], [7.98, 3.48, 3.649], [10.422, 7.233, 9.952], [3.309, 4.13, 2.701], [7.263, 10.919, 1.41], [2.771, 0.318, 7.201], [9.784, 0.331, 9.832], [5.775, 2.274, 9.982], [1.363, 3.234, 10.229], [5.228, 9.206, 1.988], [8.33, 11.153, 5.789], [10.585, 4.508, 1.177]], "Hf": [[11.755, 0.906, 2.141], [0.373, 7.782, 7.722], [9.362, 9.547, 11.24], [1.553, 8.003, 1.895], [2.333, 10.489, 9.777], [8.19, 0.913, 3.264], [10.6, 2.838, 8.408], [0.57, 5.508, 3.074], [3.863, 4.553, 9.707], [0.045, 4.7, 6.156], [8.751, 5.975, 3.081], [3.529, 9.497, 4.234], [6.266, 9.174, 6.759], [5.223, 4.447, 6.897], [4.537, 11.499, 11.71], [5.077, 0.217, 2.998], [3.263, 9.09, 7.297], [2.225, 3.149, 7.413]], "Mo": [[4.003, 2.412, 4.816], [10.796, 9.475, 5.694], [6.73, 10.219, 3.96], [4.999, 1.847, 7.482], [2.83, 4.971, 5.091], [9.341, 0.488, 0.569], [1.323, 2.856, 4.12], [0.737, 5.596, 11.57], [7.714, 3.339, 7.936], [10.703, 7.151, 0.807], [6.512, 2.126, 5.348], [5.127, 11.497, 8.573], [3.296, 1.505, 9.553], [0.936, 10.539, 6.594], [5.378, 6.744, 10.831], [5.063, 6.922, 8.277], [6.244, 4.288, 11.865], [6.211, 7.673, 3.979], [0.662, 10.185, 3.698], [0.603, 8.614, 11.046], [11.195, 9.839, 1.388], [3.013, 1.528, 2.178], [9.49, 4.774, 10.445], [3.235, 5.638, 0.496], [6.495, 1.498, 0.675], [2.574, 6.094, 7.423], [3.68, 6.747, 3.058], [10.936, 0.265, 4.71], [8.578, 4.463, 5.852], [6.623, 8.944, 11.619], [9.296, 8.526, 7.556], [5.776, 3.123, 2.425], [0.501, 5.344, 8.982], [2.133, 10.713, 1.295], [0.604, 0.81, 8.989], [9.684, 5.761, 7.908], [9.332, 2.03, 5.781], [8.526, 2.993, 1.118], [10.291, 11.748, 7.339], [0.404, 1.588, 6.245], [1.181, 3.363, 1.16], [11.76, 11.315, 11.326], [8.236, 6.483, 0.064], [7.208, 11.747, 10.724], [7.768, 0.888, 8.035], [2.206, 0.243, 4.327], [9.561, 10.506, 3.171], [3.687, 8.479, 0.086]], "W": [[10.301, 6.722, 5.488], [8.501, 8.494, 4.841], [1.439, 7.599, 5.011], [7.926, 10.277, 8.857], [11.05, 2.252, 11.367], [11.187, 10.002, 8.968], [5.109, 9.246, 9.605], [7.315, 6.547, 6.448], [1.831, 1.041, 11.643], [7.629, 7.623, 9.295], [5.743, 4.988, 4.191], [10.645, 3.289, 3.835], [2.676, 7.378, 9.853], [4.404, 7.029, 5.722], [10.837, 8.063, 3.281], [8.065, 8.442, 1.938], [3.845, 2.873, 0.135], [6.94, 5.118, 9.447], [8.329, 2.48, 10.472], [5.874, 6.464, 1.564]]}}, "structure_relaxed_by_dft": {"cubic_cell_side_angstrom": 11.869, "positions_angstrom": {"Al": [[4.969, 11.593, 5.786], [7.971, 3.501, 3.77], [10.384, 7.273, 9.908], [3.358, 4.07, 2.712], [7.213, 10.92, 1.405], [2.764, 0.354, 7.177], [9.765, 0.326, 9.804], [5.745, 2.271, 10.003], [1.34, 3.231, 10.177], [5.185, 9.217, 1.999], [8.412, 11.107, 5.76], [10.651, 4.463, 1.176]], "Hf": [[11.656, 1.032, 2.11], [0.301, 7.758, 7.641], [9.349, 9.567, 11.304], [1.61, 7.952, 1.816], [2.344, 10.532, 9.859], [8.197, 0.918, 3.297], [10.519, 2.841, 8.402], [0.611, 5.461, 3.055], [3.865, 4.523, 9.692], [0.005, 4.682, 6.183], [8.764, 5.939, 3.0], [3.552, 9.496, 4.278], [6.291, 9.201, 6.79], [5.172, 4.453, 6.852], [4.536, 11.505, 11.767], [5.096, 0.288, 3.036], [3.21, 9.071, 7.379], [2.211, 3.192, 7.388]], "Mo": [[3.967, 2.374, 4.898], [10.82, 9.496, 5.608], [6.695, 10.252, 3.971], [4.988, 1.861, 7.48], [2.791, 4.99, 5.075], [9.287, 0.5, 0.564], [1.327, 2.817, 4.154], [0.798, 5.591, 11.573], [7.629, 3.242, 7.943], [10.711, 7.12, 0.748], [6.508, 2.018, 5.345], [5.123, 11.502, 8.593], [3.288, 1.497, 9.539], [0.948, 10.587, 6.49], [5.367, 6.724, 10.867], [5.056, 6.925, 8.247], [6.26, 4.275, 11.833], [6.209, 7.706, 4.0], [0.699, 10.175, 3.634], [0.544, 8.644, 11.078], [11.235, 9.817, 1.384], [2.99, 1.464, 2.188], [9.514, 4.709, 10.49], [3.269, 5.608, 0.521], [6.528, 1.53, 0.67], [2.543, 6.082, 7.458], [3.681, 6.743, 3.103], [10.949, 0.308, 4.655], [8.664, 4.477, 5.947], [6.613, 8.923, 11.624], [9.276, 8.49, 7.446], [5.88, 3.197, 2.382], [0.477, 5.344, 8.967], [2.175, 10.805, 1.393], [0.602, 0.81, 8.99], [9.63, 5.724, 7.944], [9.305, 2.015, 5.799], [8.632, 2.898, 1.201], [10.343, 11.749, 7.311], [0.33, 1.595, 6.287], [1.234, 3.363, 1.149], [11.73, 11.365, 11.331], [8.258, 6.504, 11.821], [7.185, 11.698, 10.667], [7.723, 0.787, 8.001], [2.229, 0.226, 4.356], [9.551, 10.496, 3.114], [3.711, 8.517, 0.051]], "W": [[10.327, 6.708, 5.396], [8.51, 8.495, 4.788], [1.413, 7.566, 4.942], [8.045, 10.203, 8.868], [11.028, 2.268, 11.333], [11.266, 10.038, 8.998], [5.073, 9.225, 9.631], [7.308, 6.556, 6.402], [1.806, 1.057, 11.655], [7.586, 7.618, 9.271], [5.705, 5.042, 4.131], [10.626, 3.309, 3.819], [2.644, 7.342, 9.906], [4.39, 7.052, 5.726], [10.843, 8.048, 3.233], [8.012, 8.405, 1.927], [3.855, 2.852, 0.151], [6.937, 5.115, 9.402], [8.293, 2.454, 10.43], [5.902, 6.38, 1.595]]}}, "run_times": ["tight r²SCAN relaxation in our DFT code, 6 runs (98 to 102 atoms): 36 to 84 s each on 16 vCPUs (AMD EPYC).", "r²SCAN relaxations in our DFT code at a strain of each sign, 23 runs (98 to 102 atoms): 69 to 348 s each on 16 vCPUs (AMD EPYC, Intel Xeon)."]}